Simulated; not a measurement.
{"formula": "Ba2NiRhIn4", "space_group": "Amm2", "property": "orbital make-up of the electronic states", "method": {"name": "r²SCAN, with Löwdin's projections of the states", "program": "our DFT code", "known_error": "In our tests on 61 crystals, our DFT code and VASP agreed within 0.05 eV on a centre and 1 point on a share nine times in ten, but another choice of orbitals often changes a share by 10 to 60% of itself, and typically moves a centre by 0.1 eV, or by 0.3 for an early metal's d and 0.7 for a metal's p."}, "notes": ["Our DFT code projects the states on free atoms' orbitals, made orthogonal by Löwdin's method, and our own script averages over energy, so counts and shares are approximate.", "A shell's centre is the mean energy of the middle 80% of its filled states, over all its element's atoms, and its marks are the means around their 10% and 90% points. Its count includes its share of the bonds, so a formally empty shell has one too.", "Energies are from the Fermi level, and states are counted down to −12 eV, or −17 for Ba 5p, In 5s and In 5p. A shell may have gaps between its marks, so its centre is a mean and needn't be a level. Weight in a distant band can pull a mark far out, and the centre too.", "Densities of states are of both spins, and are converged to about 5%, except beside narrow peaks and in dips. Those at the Fermi level are averaged over about 0.1 eV, so beside a steep edge they take in its tail.", "The rest of the states lies in shells that aren't named, such as most elements' outer s, or in no orbital, as between the atoms. Most metals' empty p shells aren't projected on, so their neighbours' counts and shares take in part of that weight.", "The empty d shell of Ba is projected on for the shares, and not for the counts.", "The d shell of Ba is wide enough to take in part of the neighbours' states, so its weight at the Fermi level can be too high.", "These states are calculated without spin–orbit coupling, which would split Ba 5p and In 5p."], "values": {"filled_shells": {"Ba 5p": {"electrons_per_atom": 5.9, "centre_eV": -13.77, "lower_mark_eV": -14.1, "upper_mark_eV": -13.3}, "Ni 3d": {"electrons_per_atom": 9.0, "centre_eV": -1.41, "lower_mark_eV": -2.2, "upper_mark_eV": -0.8}, "Rh 4d": {"electrons_per_atom": 8.6, "centre_eV": -1.92, "lower_mark_eV": -3.2, "upper_mark_eV": -0.9}, "In 5s": {"electrons_per_atom": 1.3, "centre_eV": -5.57, "lower_mark_eV": -7.7, "upper_mark_eV": -2.0}, "In 5p": {"electrons_per_atom": 2.4, "centre_eV": -2.47, "lower_mark_eV": -7.2, "upper_mark_eV": -0.4}}, "states_at_the_fermi_level_per_eV_per_atom": 0.5, "mean_states_per_eV_per_atom_in_ranges_from_the_fermi_level": {"−1.5 to 0 eV": 1.02, "−0.3 to 0 eV": 0.53, "0 to 0.3 eV": 0.45, "0 to 1.5 eV": 0.46}, "shares_at_the_fermi_level_percent": {"In 5p": 43, "Ba 5d": 20, "Rh 4d": 13, "Ni 3d": 12, "In 5s": 5, "the rest": 7}, "states_at_the_fermi_level_per_eV_per_atom_of_its_element": {"Ba 5d": 0.39, "Ni 3d": 0.47, "Rh 4d": 0.53, "In 5s": 0.051, "In 5p": 0.43}}, "structure": {"cell": {"a": 7.897, "b": 4.504, "c": 11.721}, "sites": [["Ba", "2a", 0, 0, 0], ["Ba", "2b", 0.5, 0, 0.0907], ["Ni", "2a", 0, 0, 0.2653], ["Rh", "2b", 0.5, 0, 0.8285], ["In", "4c", 0.1891, 0, 0.7157], ["In", "4c", 0.3025, 0, 0.3716]], "relaxed_in": "r²SCAN", "starting_structure": "a calculated one from the Open Quantum Materials Database"}, "ground_state": {"method": "r²SCAN", "program": "our DFT code", "energy_above_hull_meV_per_atom": 48, "magnetic_order": "none"}, "notes_on_the_results": {"notes": ["Within 1.5 eV of the Fermi level the density of states, per eV and atom and averaged over about 0.1 eV, is highest (2.81) at the lower end of that range. Within 1.5 eV of the Fermi level it is lowest (0.38) at +1.20 eV."]}, "run_times": {"this_property": ["Our DFT code, r²SCAN single point with density of states, 2 runs (8 atoms, 405 k-points, 2,304-point k-mesh for the density of states): 48 to 62 s each on 16 vCPUs (AMD EPYC).", "Of these, the runs added for the analysis of the shells (methods run: r²SCAN) used 17 vCPU-minutes.", "Of these, the runs added for the analysis of the Fermi level (methods run: r²SCAN) used 13 vCPU-minutes.", "A calculation may also rest on runs that weren't added for it."]}}